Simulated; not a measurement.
{"formula": "Mg3Ni2Cu", "space_group": "Cmmm", "property": "electric field gradients and quadrupole couplings", "method": {"name": "r²SCAN", "program": "our DFT code", "known_error": "In our tests on 74 crystals, 83 quadrupole couplings of various elements lay typically 10% from the measured ones, and within 25% four times in five, though small ones can be far off."}, "notes": ["The gradients are for atoms at rest. Vzz is the tensor's principal value of largest size. A coupling is the size of eQVzz/h, for the isotope's tabulated quadrupole moment Q (Stone, IAEA, INDC(NDS)-0833, 2021). A site's number counts its element's sites in the structure's order.", "The gradient at Ni is less sure than the known error says. In our repeats of gradients over 0.3 × 10²¹ V/m² that passed our other checks, our DFT code's and VASP's sizes differed by over a quarter at 17 of 48 sites of Ni and 12 of 44 of Ir, against 4% of all others."], "caution": "Some of these results are doubtful; see the notes after them.", "values": {"sites": {"Mg1": {"Vzz_1e21_V_per_m2": -0.52, "asymmetry": 0.96, "isotope": "25Mg", "quadrupole_coupling_size_MHz": 2.5, "highest_NQR_line_MHz": 0.665}, "Mg2": {"Vzz_1e21_V_per_m2": -0.34, "asymmetry": 0.13, "isotope": "25Mg", "quadrupole_coupling_size_MHz": 1.65, "highest_NQR_line_MHz": 0.493}, "Ni": {"Vzz_1e21_V_per_m2": -0.05, "asymmetry": 0.35, "isotope": "61Ni", "quadrupole_coupling_size_MHz": 0.198, "highest_NQR_line_MHz": 0.101}, "Cu": {"Vzz_1e21_V_per_m2": 1.64, "asymmetry": 0.03, "Vzz_axis": "along c", "isotope": "63Cu", "quadrupole_coupling_size_MHz": 8.71, "highest_NQR_line_MHz": 4.36}}}, "structure": {"cell": {"a": 4.359, "b": 13.086, "c": 2.984}, "sites": [["Mg", "2a", 0, 0, 0], ["Mg", "4i", 0, 0.3289, 0], ["Ni", "4j", 0, 0.1639, 0.5], ["Cu", "2c", 0.5, 0, 0.5]], "relaxed_in": "r²SCAN", "starting_structure": "a calculated one from the Alexandria database"}, "ground_state": {"method": "r²SCAN", "program": "our DFT code", "energy_above_hull_meV_per_atom": 67, "magnetic_order": "none"}, "notes_on_the_results": {"notes": ["By Löwdin's projections, Cu's d orbitals hold 9.86 electrons, and dxy + dx²−y² − (dxz + dyz)/2 − dz² is 0.00, with z along the axis of Vzz. These counts move charge from anions to cations, so they compare only between sites with like neighbours, and to about 0.03 electron. A positive imbalance makes Vzz more positive, but uneven p orbitals, which aren't counted, often outweigh it.", "At Mg1, Mg2 and Ni, a coarser mesh of k-points may change the gradient by up to a quarter, or by 0.04 × 10²¹ V/m² where it is small.", "Where the asymmetry is near 1, Vzz's sign and axis say little."]}, "run_times": {"this_property": ["Our DFT code, r²SCAN single point with electric field gradients (6 atoms, 4,800 k-points): 17 s on 16 vCPUs (AMD EPYC).", "Our DFT code, r²SCAN single point with electric field gradients (6 atoms, 2,100 k-points): 37 s on 4 vCPUs (AMD EPYC).", "Our DFT code, r²SCAN single point (6 atoms, 1,080 k-points): 29 s on 4 vCPUs (AMD EPYC).", "Together these used 8.9 vCPU-minutes."]}}